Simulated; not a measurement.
{"formula": "NiP3O9", "space_group": "P2_12_12_1", "property": "orbital make-up of the electronic states", "method": {"name": "r²SCAN+U (U = 2.4 eV on Ni), with Löwdin's projections of the states", "program": "our DFT code", "known_error": "In our tests on eleven compounds of Cr to Ni, VASP's U, which acts on other orbitals than our DFT code's, gave the d states 1 to 9 points more of the valence edge, in one made the lowest empty state another band's, and moved the d states' centre up by up to 0.4 eV and the anion's p down by up to 0.6 in the five where those were compared, while another choice of orbitals often changes a share by 10 to 60% of itself."}, "notes": ["Our DFT code projects the states on free atoms' orbitals, made orthogonal by Löwdin's method, and our own script averages over energy, so counts and shares are approximate.", "A shell's centre is the mean energy of the middle 80% of its filled states, over all its element's atoms, and its marks are the means around their 10% and 90% points. Its count includes its share of the bonds, so a formally empty shell has one too.", "Energies are from the valence-band top, and states are counted down to −12 eV. A shell may have gaps between its marks, so its centre is a mean and needn't be a level. Weight in a distant band can pull a mark far out, and the centre too.", "The U lowers the filled states of the shell that it acts on and raises the empty ones, so these figures depend on its size.", "The shares of the highest filled and the lowest empty state are means over any states that are degenerate with them. Those within 0.3 eV can differ, since a flatter band nearby can outweigh that state.", "The rest of the states lies in shells that aren't named, such as most elements' outer s, or in no orbital, as between the atoms. Most metals' empty p shells aren't projected on, so their neighbours' counts and shares take in part of that weight.", "The remaining notes are on the crystal's structure and ground state.", "In our tests on oxides, the gap in r²SCAN with a U missed measured ones by 0.5 eV on average, and was about as often too wide as too narrow.", "r²SCAN+U can choose the wrong magnetic order, or give one to a crystal that really has none."], "caution": "Some of these results are doubtful; see the notes after them.", "structure": {"cell": {"a": 8.158, "b": 8.229, "c": 8.666}, "sites": [["Ni", "4a", 0.1389, 0.1388, 0.1464], ["P", "4a", 0.0317, 0.6813, 0.6903], ["P", "4a", 0.1702, 0.507, 0.1972], ["P", "4a", 0.2086, 0.1946, 0.5538], ["O", "4a", 0.0439, 0.233, 0.6483], ["O", "4a", 0.0874, 0.3617, 0.1282], ["O", "4a", 0.0993, 0.1219, 0.9128], ["O", "4a", 0.0913, 0.5912, 0.3312], ["O", "4a", 0.136, 0.8181, 0.6273], ["O", "4a", 0.1494, 0.5386, 0.7502], ["O", "4a", 0.1645, 0.1607, 0.3924], ["O", "4a", 0.1826, 0.9154, 0.1477], ["O", "4a", 0.2034, 0.6312, 0.0607]], "relaxed_in": "r²SCAN+U (U = 2.4 eV on Ni)", "starting_structure": "a calculated one from the Alexandria database"}, "values": {"filled_shells": {"Ni 3d": {"electrons_per_atom": 8.0, "centre_eV": -3.03, "lower_mark_eV": -5.5, "upper_mark_eV": -0.8}, "P 3p": {"electrons_per_atom": 1.1, "centre_eV": -5.73, "lower_mark_eV": -10.0, "upper_mark_eV": -1.6}, "O 2p": {"electrons_per_atom": 5.0, "centre_eV": -2.99, "lower_mark_eV": -7.4, "upper_mark_eV": -0.4}}, "shares_within_0.3_eV_of_the_valence_band_top_percent": {"O 2p": 88, "Ni 3d": 9, "P 3p": 1, "the rest": 2}, "shares_within_0.3_eV_of_the_conduction_band_bottom_percent": {"O 2p": 53, "Ni 3d": 39, "P 3p": 2, "the rest": 6}, "shares_of_the_highest_filled_state_percent": {"O 2p": 88, "Ni 3d": 9, "P 3p": 1, "the rest": 2}, "shares_of_the_lowest_empty_state_percent": {"O 2p": 50, "Ni 3d": 41, "P 3p": 3, "the rest": 7}}, "ground_state": {"method": "r²SCAN+U", "program": "our DFT code", "energy_above_hull_meV_per_atom": 68, "magnetic_order": "antiferromagnetic"}, "notes_on_the_results": {"notes": ["What a shell has below the lowest energy that is counted, as in the 2s bands of N, O and F, is left out, so its count can be short. That limit may run through a band here, so the marks and centres of P 3p may depend on it.", "The remaining notes are on the crystal's structure and ground state.", "Another structure of this formula, one from the Materials Project in space group P1, lies 7 meV per atom below the crystal.", "The electrons with a U may settle in several states, and this is the lowest that a search found in this cell."]}, "run_times": {"this_property": ["Our DFT code, r²SCAN+U single point with density of states (52 atoms, 4×4×4 k-mesh, 7×7×7 k-mesh for the density of states, spin-polarised): 21 min on 16 vCPUs (Intel Xeon)."]}}